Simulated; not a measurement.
{"formula": "ZrP2O7", "space_group": "Pnnm", "property": "point defect", "of": {"defect": "F on O's site", "site": ["O", "8h", 0.198, 0.933, 0.2691]}, "method": {"name": "HSE06 supercell at one k-point, with the atoms held where r²SCAN left them after a search in PBEsol, and corrected for its size", "program": "VASP 6.6.1, with our DFT code for the band gap and the permittivities, and pydefect 0.10.1 for the correction"}, "notes": ["Only the nearest neighbours are listed, so longer bonds may be left out.", "The remaining notes are on the crystal's structure and ground state.", "A real form can lie above another if it is made at high pressure or temperature. DFT can also misrank two forms, as r²SCAN puts rutile above anatase, and hcp Co above bcc.", "The gap in r²SCAN is typically 20 to 30% too narrow, by our tests."], "caution": "Some of these results are doubtful; see the notes after them.", "values": {"host_band_gap_eV": 6.07, "stable_charges": [1, -1], "transition_levels": [{"charges": "+1/-1", "above_valence_band_eV": 4.09, "below_conduction_band_eV": 1.98}]}, "structure": {"cell": {"a": 6.797, "b": 8.482, "c": 5.442}, "sites": [["Zr", "2a", 0, 0, 0], ["P", "4g", 0.1889, 0.3932, 0], ["O", "2c", 0, 0.5, 0], ["O", "4g", 0.1189, 0.2242, 0], ["O", "8h", 0.198, 0.933, 0.2691]], "relaxed_in": "r²SCAN", "starting_structure": "a measured one from the Crystallography Open Database"}, "ground_state": {"method": "r²SCAN", "program": "our DFT code", "energy_above_hull_meV_per_atom": 19, "magnetic_order": "none"}, "notes_on_the_results": {"notes": ["The perfect crystal gains by a distortion that a defect or a carrier set off in another calculation, so it is probably unstable at 0 K, and these numbers are for the undistorted form.", "Charges from +1 to −1 were calculated, in a supercell of 80 atoms whose images lie 10.9 Å apart. There, at one mean-value k-point, away from Γ, VASP relaxed 15 defect structures with PBEsol, and then, with r²SCAN, the best at each charge that the defect held. A relaxation stops, often at its first step in the second functional, once it is predicted to gain under 4 meV more in the first or 8 meV in the second, and that gain is counted. One that runs out of steps may have up to 50 meV left. The size correction (after Kumagai and Oba) uses a static permittivity of 7.8 to 8.3 by axis. Of three sites it is on the one that is lowest at a charge of +1, by 0.06 and 1.14 eV in PBEsol. Its other charges were started only there, and on another site its levels may differ.", "VASP then ran HSE06 on three of the defect's structures and on the perfect cell, with the atoms held. Those are the states that were stable in r²SCAN or might become so, and the hybrid hasn't tested any other charge. The valence-band top is the perfect cell's highest level, moved by r²SCAN's step from its k-point to the true top, and the gap of 6.1 eV is HSE06's by our DFT code.", "As the Fermi level rises through the gap, the defect's charge goes from +1 to −1. (+1/−1) lies 4.09 eV above the valence-band top and 1.98 eV below the conduction-band bottom. It takes more than one electron at once (negative U), and there the charge 0 lies 0.75 eV higher.", "Counting from the valence-band top, the study from r²SCAN's energies, in the same gap, has (+1/−1) at 4.00 eV.", "At a charge of +1, it has 1 P at 1.59 Å, where O had 1 P at 1.51 Å and 1 Zr at 2.07 Å (of which 1 Zr is now 2.45 Å away). At a charge of −1, it has 1 Zr at 1.90 Å, where O had 1 P at 1.51 Å and 1 Zr at 2.07 Å (of which 1 P is now 3.20 Å away), and one P atom has moved 1.6 Å away from the defect's site.", "HSE06 often makes so wide a gap too narrow, by a few tenths of an eV or, in the widest, by over 2 eV, so levels may lie further from one edge or both than is given, and one just inside the true gap may be missed.", "The remaining notes are on the crystal's structure and ground state.", "Its volume ends 6% larger than in the measured structure from which it began, which is beyond the usual error.", "The crystal lies 19 meV per atom above another structure of this formula, one built by analogy with a form of HfP₂O₇, in space group P2_1/c."], "on_the_method": {"known_error": "Twenty donors' levels were 0.13 eV from measured ones on average, but the eight deeper than 0.1 eV were 0.3 off and the worst 1.2."}}, "run_times": {"this_property": ["Our DFT code, r²SCAN single point (20 atoms, 36 k-points): 9 s on 4 vCPUs (Intel Xeon).", "Our DFT code, HSE06 single point with band energies (20 atoms, 24 k-points, bands at 3 k-points): 65 s on 16 vCPUs (Intel Xeon).", "Our DFT code, r²SCAN single point with band energies (20 atoms, 90 k-points, bands at 4 k-points): 20 s on 4 vCPUs (Intel Xeon).", "Our DFT code, r²SCAN DFPT Γ-point phonons, permittivity and Born charges with their ground state (20 atoms, 36 k-points, further k-points of its own for the field's response): 35 s on 16 vCPUs (AMD EPYC).", "pydefect, finite-size charge corrections, 15 runs: 2 to 4 s each on 4 vCPUs (AMD EPYC), summing to 43 s.", "Its runs, timed or not, include those on the perfect crystal, and the semilocal search for the defect's structures."]}}